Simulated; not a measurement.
{"formula": "BaSI", "space_group": "C2/m", "property": "effective masses", "method": {"name": "r²SCAN+rVV10 without spin–orbit coupling or phonons, as the bare bands' conductivity masses, averaged over each edge's carriers at 300 K", "program": "The DFT code and BoltzTraP2 26.3.1", "known_error": "In our tests against HSE06 with spin–orbit coupling, r²SCAN's mean masses were 8% off for the electrons of 12 semiconductors and 13% off for the holes of nine, which were mostly too light."}, "notes": ["A carrier's mass is the harmonic mean over directions.", "The distance to the next band is the least at one k-point, among the states within 0.1 eV of the edge.", "Values are capped at 50 mₑ. A heavier mass is only rough, and the interpolation's noise can make it far too light.", "Coordinates of k are in the reciprocal axes of the conventional cell.", "The remaining notes are on the crystal's structure and ground state.", "The gap in r²SCAN+rVV10 is typically 20 to 30% too narrow, by our tests."], "caution": "Some of these results are doubtful; see the notes after them.", "values": {"electron_mass_mₑ": 0.78, "electron_masses_by_direction_mₑ": {"along b": 0.35, "along c": 1.0, "normal to the bc plane": "over 50"}, "electron_density_of_states_mass_mₑ": 2.6, "effective_density_of_conduction_states_at_300_K_per_cm3": 1.1e+20, "conduction_bottom_at": "near k = (0, 0.5, 0)", "distance_to_the_next_conduction_band_eV": 1.85, "hole_mass_mₑ": 1.3, "hole_masses_by_direction_mₑ": {"along a": 0.63, "along b": 1.4, "normal to the ab plane": "over 50"}, "hole_density_of_states_mass_mₑ": 2.7, "effective_density_of_valence_states_at_300_K_per_cm3": 1.1e+20, "valence_top_at": "zone-boundary point k = (1, 0, 0)", "distance_to_the_next_valence_band_eV": 0.55}, "structure": {"cell": {"a": 7.67, "b": 6.333, "c": 8.838, "beta": 92.47}, "sites": [["Ba", "4i", 0.2032, 0, 0.7785], ["S", "4g", 0, 0.3338, 0], ["I", "4i", 0.2392, 0, 0.3674]], "relaxed_in": "r²SCAN+rVV10", "starting_structure": "a calculated one from the Alexandria database"}, "ground_state": {"method": "r²SCAN+rVV10", "program": "dft", "energy_above_hull_meV_per_atom": 47, "magnetic_order": "none"}, "notes_on_the_results": {"notes": ["Electrons, whose edge lies at a point near k = (0, 0.5, 0): 0.35 mₑ along b, 1.04 along c and 57 normal to the bc plane, with a harmonic mean of 0.78. Their density-of-states mass, with all bands and valleys, is 2.63 mₑ. At the edge's own wavevector, the next band lies 2.18 eV higher. Among the states within 0.1 eV of the edge, that vertical distance falls to about 1.85 eV.", "Holes, whose edge lies at the zone-boundary point k = (1, 0, 0): 0.63 mₑ along a, 1.45 along b and 1900 normal to the ab plane, with a harmonic mean of 1.32. Their density-of-states mass, with all bands and valleys, is 2.72 mₑ. At the edge's own wavevector, the next band lies 0.68 eV lower. Among the states within 0.1 eV of the edge, that vertical distance falls to about 0.55 eV.", "HSE06 puts the valence top at zone-boundary point k = (1, 0, −0.5), so the holes' masses may differ from these.", "The remaining notes are on the crystal's structure and ground state.", "The crystal's relaxation moved far from the starting structure.", "The crystal's strongest bonds, judged by their lengths, formed layers before its relaxation, and now form a three-dimensional network."]}, "run_times": {"this_property": ["r²SCAN+rVV10 single point with band energies, 2 runs (6 atoms, 48 k-points): 10 s (bands at 2 k-points) and 11 s (bands at 86 k-points) on 4 vCPUs.", "r²SCAN+rVV10 single point with band energies, 4 runs (6 atoms, 48 k-points): from 9 s to 11 s (both of those: bands at 320 k-points) on 16 vCPUs (Intel Xeon), summing to 41 s.", "BoltzTraP2, band interpolation and Boltzmann transport (6 atoms, 2 bands, 603 irreducible k-points): 5 s on 4 vCPUs (AMD EPYC).", "Together these used 13 vCPU-minutes."]}}